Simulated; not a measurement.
{"formula": "Pb4Zr3TiO12", "space_group": "P1", "property": "point defect", "of": {"defect": "Cr on Zr's site", "site": ["Zr", "1a", 0.1369, 0.6946, 0.3721]}, "method": {"name": "r²SCAN supercell at one k-point, searched from several starting structures in PBEsol, corrected for its size, and set against HSE06's band edges", "program": "VASP 6.6.1, with our DFT code for the band edges and the permittivity, and pydefect 0.10.1 for the correction", "known_error": "Twenty-nine levels of Ti to Cu, nearly all in tetrahedral semiconductors, were 0.2 eV from measured ones on average, but both in gaps of over 3.5 eV were 0.8 too high; formation energies were 0.5 eV off for Schottky and Frenkel pairs, nearly all in halides, and a like calculation of neutral oxygen vacancies was 0.8 eV off."}, "notes": ["The band edges are HSE06's, by our DFT code, 4.0 eV apart. Aligned by the mean electrostatic potential, HSE06's valence-band top lies 0.44 eV below r²SCAN's, and its conduction-band bottom 0.37 eV above r²SCAN's, whose gap is 3.17 eV with the supercell's settings. These values leave out spin–orbit coupling, which narrows the ground state's gap by 0.10 eV. Unless it is said below, a deep level stays put while those edges move, so its depth changes by that edge's shift.", "Where Cr has a partly filled d or f shell, its levels are less sure, since r²SCAN misplaces such a shell.", "Only the nearest neighbours are listed, so longer bonds may be left out.", "The remaining notes are on the crystal's structure and ground state.", "In a wide-gap oxide of Ti, V, Nb, Ta, Mo or W, the gap in r²SCAN is typically 0 to 15% below the measured edge of absorption, by our tests.", "With spin–orbit coupling a gap in r²SCAN is usually too narrow, so it needn't be nearer the real one than the gap without."], "caution": "Some of these results are doubtful; see the notes after them.", "structure": {"cell": {"a": 5.81, "b": 5.876, "c": 10.075, "alpha": 73.4, "beta": 90.15, "gamma": 60.12}, "sites": [["Pb", "1a", 0, 0, 0], ["Pb", "1a", 0.2376, 0.5019, 0.7444], ["Pb", "1a", 0.4798, 0.0087, 0.476], ["Pb", "1a", 0.7277, 0.5178, 0.2364], ["Zr", "1a", 0.1369, 0.6946, 0.3721], ["Zr", "1a", 0.6442, 0.6903, 0.8777], ["Zr", "1a", 0.892, 0.1885, 0.6255], ["Ti", "1a", 0.3901, 0.1994, 0.1219], ["O", "1a", 0.0122, 0.8871, 0.5159], ["O", "1a", 0.0321, 0.3847, 0.0228], ["O", "1a", 0.0361, 0.3901, 0.4848], ["O", "1a", 0.2971, 0.8864, 0.7402], ["O", "1a", 0.3059, 0.9024, 0.2602], ["O", "1a", 0.3111, 0.3876, 0.2541], ["O", "1a", 0.5038, 0.9061, 0.0148], ["O", "1a", 0.5144, 0.39, 0.5116], ["O", "1a", 0.5263, 0.3901, -0.0004], ["O", "1a", 0.7748, 0.9036, 0.2382], ["O", "1a", 0.8227, 0.8853, 0.7706], ["O", "1a", 0.82, 0.3858, 0.7708]], "relaxed_in": "r²SCAN", "starting_structure": "a calculated one from the Materials Project"}, "values": {"stable_charges": null, "transition_levels": null, "formation_energy_with_fermi_level_at_valence_band_top_eV": null, "formation_energy_with_fermi_level_in_mid_gap_eV": null}, "ground_state": {"method": "r²SCAN", "program": "our DFT code", "energy_above_hull_meV_per_atom": 35, "magnetic_order": "none"}, "notes_on_the_results": {"notes": ["Charges from +2 to −2 were calculated, in a supercell of 60 atoms whose images lie 10.1 Å apart. There, at one mean-value k-point, away from Γ, VASP relaxed 30 defect structures with PBEsol, and then, with r²SCAN, the best at each charge that the defect held. A relaxation stops, often at its first step in the second functional, once it is predicted to gain under 4 meV more in the first or 8 meV in the second, and that gain is counted. One that runs out of steps may have up to 50 meV left. The size correction (after Kumagai and Oba) uses a static permittivity of 36 to 136 by axis. Of three sites it is on the one that is lowest at a charge of +2, by 0.15 and 0.52 eV in PBEsol. Its other charges were started only there, and on another site its levels may differ.", "The defect's levels aren't settled, since at a charge of −2 a run didn't finish or didn't settle.", "The study goes on without counting those runs of the defect, so none of the numbers below is settled. That leaves no calculated state at a charge of −2, though one there may be stable. It may lie far lower, so any formation energy below may be far too high, and any charge beyond those that were calculated is a guess. As the Fermi level rises through the gap, the defect's charge goes from +2 to +1, then 0, then −1. (+2/+1) lies 1.06 eV above the valence-band top and 2.91 eV below the conduction-band bottom. (+1/0) lies 1.38 eV above the valence-band top and 2.60 eV below the conduction-band bottom. (0/−1) lies 1.51 eV above the valence-band top and 2.46 eV below the conduction-band bottom.", "At a charge of +2, it has 5 O at 1.65 to 1.99 Å, where Zr had 6 O at 2.01 to 2.26 Å (of which 1 O is now 2.47 Å away). At a charge of +1, with one unpaired electron and 86% of the atoms' spin on one Cr, it has 5 O at 1.64 to 1.95 Å, where Zr had 6 O at 2.01 to 2.26 Å (of which 1 O is now 2.53 Å away), and lies 0.3 Å off the site. At a charge of 0, with two unpaired electrons and 91% of the atoms' spin on one Cr, it has 6 O at 1.77 to 2.33 Å, where Zr had 6 O at 2.01 to 2.26 Å. At a charge of −1, with three unpaired electrons and 97% of the atoms' spin on one Cr, it has 6 O at 1.97 to 2.12 Å, where Zr had 6 O at 2.01 to 2.26 Å.", "Formation energy, not settled: 0.01 eV with the Fermi level in mid-gap (−1.95 eV at the valence-band top and −1.97 eV at the conduction-band bottom), under the conditions of growth that favour the defect most, with chemical potentials, counted from the elements at 0 K, of −3.80 eV for Cr and −8.18 eV for Zr, in equilibrium with solid PbO from the Materials Project, solid ZrO₂ from the Materials Project, solid Cr₂O₃ from the Materials Project and solid Pb₂CrO₅ from the Materials Project. Where the energy is below zero, the defect would form until it had moved the Fermi level. These energies put the crystal 35 meV per atom above its competing phases of other formulas, so it is taken as level with them, which narrows the chemical potentials' range or fixes them.", "At a charge of 0 the defect can capture an electron from the conduction-band bottom, which frees 2.46 eV. Its luminescence isn't settled, since its levels aren't, so these numbers are only for information. The atoms then move, by 5.8 amu^½ Å in mass-weighted distance, and give 1.25 eV to phonons, so the emission peaks at 1.22 eV. Of that relaxation, 0.34 eV is the correction for the cell's size, mostly for the ions' polarisation beyond it. The motion and its forces are only those within the cell. By the forces that set off that motion, the phonons' mean energy is 67 meV, and so the Huang–Rhys factor is 19. That makes the band 0.68 eV wide at half its height in the cold, and 0.74 eV at 300 K. The two states' parabolas cross 0.30 eV up, which is the classical barrier to capture without light. Any error in HSE06's gap passes into these energies.", "Another form of this crystal is 4 meV per atom lower, so this one may be unstable to a distortion that this supercell can't hold."]}, "run_times": {"this_property": ["Our DFT code, r²SCAN single point (20 atoms, 32 k-points): 38 s on 4 vCPUs (Intel Xeon).", "Our DFT code, HSE06 single point with band energies (20 atoms, 24 k-points, bands at 3 k-points): 2.1 min on 16 vCPUs (AMD EPYC).", "Our DFT code, r²SCAN single point with band energies (20 atoms, 75 k-points, bands at 4 k-points): 14 s on 16 vCPUs (AMD EPYC).", "Our DFT code, r²SCAN DFPT Γ-point phonons, permittivity and Born charges with their ground state (20 atoms, 32 k-points, further k-points of its own for the field's response): 1.8 min on 16 vCPUs (AMD EPYC).", "Our DFT code, r²SCAN DFPT Γ-point phonons with their ground state (20 atoms, 140 k-points): 4.0 min on 16 vCPUs (AMD EPYC).", "pydefect, finite-size charge corrections, 28 runs: 1 to 2 s each on 4 vCPUs (AMD EPYC), summing to 55 s.", "Its runs, timed or not, include those on the perfect crystal, and any on an element, but not those behind its hull of competing phases."]}}